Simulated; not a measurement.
{"formula": "MnAg3Zn4", "space_group": "P4/mmm", "property": "relaxed structure and formation energy", "method": {"name": "r²SCAN", "program": "dft", "known_error": "On magnetic metals in our tests, it missed measured formation enthalpies by 0.08 eV per atom and volumes by 2% on average. Its competing phases and elements may have used any of our builds. Put on one zero, their energies agreed within 0.13 meV per atom in nine of ten, but about one magnetic run in fifty ended in another state."}, "notes": ["A learned potential took the relaxation's first steps, and DFT finished it. No distortion of lower symmetry was looked for, except any that an order of spins or orbitals brings, so the crystal may be unstable against one.", "The hull is built from a list of measured and predicted phases of these elements, in the same method. Most of those were relaxed by a learned potential and then loosely by DFT, which in a few left the potential's cell as it was.", "In our tests the cohesive energies of 22 transition metals missed by 0.4 eV per atom on average, and a compound carries its elements' errors in proportion.", "The states at the Fermi level are averaged over about 0.1 eV.", "A label such as Ag1 counts that element's sites, in the structure's order.", "The formation energy is relative to antiferromagnetic δ-Mn (lower in r²SCAN than its usual form), fcc Ag and hcp Zn.", "Our list of phases has no other structure of this formula, so none was compared.", "r²SCAN can give a metal moments that are too large, or that the real one lacks, and can choose the wrong order."], "caution": "Some of these results are doubtful; see the notes after them.", "structure": {"cell": {"a": 2.895, "c": 14.568}, "sites": [["Mn", "1a", 0, 0, 0], ["Ag", "1b", 0, 0, 0.5], ["Ag", "2g", 0, 0, 0.2462], ["Zn", "2h", 0.5, 0.5, 0.1192], ["Zn", "2h", 0.5, 0.5, 0.3726]], "relaxed_in": "r²SCAN", "before_relaxation": {"source": "a calculated one from the Alexandria database", "space_group": "P4/mmm", "cell": {"a": 2.881, "c": 14.911}, "sites": [["Mn", "1a", 0, 0, 0], ["Ag", "1b", 0, 0, 0.5], ["Ag", "2g", 0, 0, 0.2403], ["Zn", "2h", 0.5, 0.5, 0.1101], ["Zn", "2h", 0.5, 0.5, 0.3693]]}}, "values": {"formation_energy_eV_per_atom": -0.042, "energy_above_hull_meV_per_atom": 24, "cohesive_energy_eV_per_atom": 2.26, "band_gap_eV": 0.0, "states_at_fermi_level_per_eV_per_atom": 0.3, "unenhanced_sommerfeld_coefficient_mJ_per_K2_per_mol_of_atoms": 0.71, "density_g_per_cm3": 8.7, "volume_Å3_per_atom": 15.26, "magnetic_order": "ferromagnetic", "kind_of_order_is_decided_in_this_method": false, "net_moment_μB_per_formula_unit": 3.71, "dimensions_of_bonding": 3, "is_polar": false, "nearest_neighbours_Å": {"Mn–Zn": 2.68, "Ag–Zn": 2.75}, "neighbours": {"Mn": "8 Zn at 2.68 Å and 4 Mn at 2.90 Å [cuboctahedron]", "Ag1": "8 Zn at 2.76 Å and 4 Ag at 2.90 Å [cuboctahedron]", "Ag2": "8 Zn (4 at 2.75 and 4 at 2.76 Å) and 4 Ag at 2.90 Å [cuboctahedron]", "Zn1": "4 Mn at 2.68 Å, 4 Ag at 2.76 Å and 4 Zn at 2.90 Å [cuboctahedron]", "Zn2": "8 Ag (4 at 2.75 and 4 at 2.76 Å) and 4 Zn at 2.90 Å [cuboctahedron]"}, "shortest_distances_of_other_pairs_Å": {"Mn–Ag": 3.59}, "lowest_mixture_of_other_formulas": [{"formula": "Ag2Zn", "space_group": "P-62m", "share_of_atoms": 0.562, "formation_energy_eV_per_atom": -0.038, "structure_is_from": "Alexandria"}, {"formula": "MnZn3", "space_group": "Pm-3m", "share_of_atoms": 0.25, "formation_energy_eV_per_atom": -0.101, "structure_is_from": "the Materials Project"}, {"formula": "MnZn2", "space_group": "P6_3/mmc", "share_of_atoms": 0.188, "formation_energy_eV_per_atom": -0.105, "structure_is_by_analogy": true}], "energy_above_that_mixture_meV_per_atom": 24}, "notes_on_the_results": {"notes": ["The magnetic order is undecided, since the lowest states are too close to rank with confidence."]}, "run_times": {"relaxation_and_ground_state": ["The learned potential PET-OMat, first guess at the structure, which DFT may not use (8 atoms): 10 s on 4 vCPUs (Intel Xeon).", "r²SCAN single point, 9 runs (spin-polarised): from 10 s (8 atoms, 64 k-points) to 26 s (8 atoms, 864 k-points) on 4 vCPUs (AMD EPYC), summing to 2.6 min.", "r²SCAN single point, 6 runs (spin-polarised): from 11 s (16 atoms, 144 k-points, light settings) to 35 s (32 atoms, 144 k-points, light settings) on 16 vCPUs (AMD EPYC), summing to 2.2 min.", "r²SCAN relaxation, 5 runs (spin-polarised): from 15 s (8 atoms, 324 k-points, 6 steps) to 37 s (16 atoms, 392 k-points, 6 steps) on 16 vCPUs (AMD EPYC), summing to 2.0 min.", "r²SCAN relaxation, 2 runs (16 atoms, spin-polarised, 5 steps): 4.2 min (162 k-points) and 7.1 min (392 k-points) on 16 vCPUs (AMD EPYC).", "r²SCAN single point, 2 runs (16 atoms, 392 k-points, spin-polarised): 2.2 to 2.3 min each on 16 vCPUs (AMD EPYC).", "r²SCAN single point with band energies (8 atoms, 784 k-points, bands at 198 k-points, spin-polarised): 18 s on 16 vCPUs (AMD EPYC).", "Together these used 5.6 vCPU-hours."]}}